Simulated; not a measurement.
{"formula": "CoFe2O4", "space_group": "Imma", "property": "relaxed structure and ground state", "method": {"name": "PBE+D3", "program": "dft", "in_general": "The crystal is relaxed with density functional theory in a plane-wave PAW code, using PBE+D3, with spin. That is PBE, a GGA functional, with the D3(BJ) correction for dispersion forces. DFT starts from a learned potential's guess (PET-MAD or PET-OMat) where that lies near the starting structure, and from the starting structure too where the guess goes far. A few collinear magnetic orders are tried wherever a moment survives, and the relaxation keeps the starting symmetry unless such an order lowers it. All this is at 0 K, for perfectly ordered crystals, without zero-point energy, spin–orbit coupling or a Hubbard U.", "caveats": ["The ground state's runs didn't search the filling of the open d or f shell, so a state of lower energy, perhaps with a gap, may have been missed.", "The real crystal is a cubic spinel that is mostly inverse, with Co and Fe mixed on the octahedral sites. This is an ordered model of the wholly inverse one, in Imma, whose a and b axes lie at 45° to the cube's."]}, "caution": "Some of these results are doubtful; see the notes after them.", "structure": {"cell": {"a": 5.904, "b": 5.804, "c": 8.324}, "sites": [["Co", "4a", 0, 0, 0], ["Fe", "4c", 0.25, 0.25, 0.25], ["Fe", "4e", 0, 0.25, 0.622], ["O", "8h", 0, 0.0104, 0.2479], ["O", "8i", 0.2411, 0.25, 0.0053]], "relaxed_in": "PBE+D3", "starting_structure": "a guess, made by putting its elements into the structure of NiFe2O4 from the Materials Project", "before_relaxation": {"space_group": "Imma", "cell": {"a": 5.936, "b": 5.939, "c": 8.341}, "sites": [["Co", "4a", 0, 0, 0], ["Fe", "4c", 0.25, 0.25, 0.25], ["Fe", "4e", 0, 0.25, 0.6225], ["O", "8h", 0, 0.0135, 0.2477], ["O", "8i", 0.2404, 0.25, 0.0084]]}}, "values": {"volume_Å3_per_atom": 10.19, "density_g_per_cm3": 5.46, "formation_energy_eV_per_atom": -1.193, "band_gap_eV": 0.0, "magnetic_order": "ferrimagnetic", "net_spin_moment_μB_per_formula_unit": 3.0, "largest_atomic_spin_moment_μB": 3.47}, "notes_on_the_results": {"notes": ["Relaxed CoFe₂O₄: space group Imma, 14 atoms in the primitive cell, 10.19 Å³ per atom, 5.46 g/cm³", "Neighbours: Co has 6 O (4 at 2.03 and 2 at 2.06 Å) [CoO₆ octahedron]. Fe1 has 6 O (4 at 2.03 and 2 at 2.04 Å) [FeO₆ octahedron, angles 87 to 93°]. Fe2 has 4 O at 1.86 Å [FeO₄ tetrahedron]. O1 has 3 Fe (1 at 1.86 and 2 at 2.03 Å) and 1 Co at 2.06 Å. O2 has 2 Fe at 1.86 and 2.04 Å and 2 Co at 2.03 Å. The shortest Co–Co distance is 2.90 Å, Co–Fe 2.94 Å and Fe–Fe 2.95 Å.", "Formation energy: −1.193 eV per atom, from ferromagnetic hcp Co (space group P6_3/mmc), ferromagnetic bcc Fe (space group Im-3m) and O₂ molecules.", "D3's coefficients for Fe aren't steady in this crystal. As its lengths go from 85% to 102%, their change moves D3's energy by 56 meV per atom, by the program s-dftd3. In our tests of HSE06+D3, crystals in which it moved by over 8 meV per atom typically came out 2% larger in volume than in r²SCAN+rVV10, and others 3% smaller. So this cell and its energy may be false.", "Magnetism: ferrimagnetic, with a net moment of 3.00 μB per formula unit (μ₀M = 0.490 T). Spins are parallel out to 2.95 Å, and opposed in all of the Fe1–Fe2 pairs at 3.43 Å and in all of the Co–Fe2 pairs at 3.44 Å. The moments within atomic spheres, whose radii are about 0.4 of each atom's shortest bond and so grow with it, are Co 2.36, Fe1 3.47, Fe2 −3.11, O1 0.09, O2 0.08 μB.", "This is the lowest state found from 24 collinear starts. On one structure close to the final one, rougher runs with fewer k-points give the states these energies in meV per Co or Fe atom, by the share of pairs that are opposed: this order (none of Co–Co at 2.90 Å, none of Co–Fe1 at 2.94 Å and all of Fe1–Fe2 at 3.43 Å), −271; all of Co–Co at 2.90 Å, half of Co–Fe1 at 2.94 Å and half of Fe1–Fe2 at 3.43 Å, −48; all of Co–Co at 2.90 Å, half of Co–Fe1 at 2.94 Å and 1/3 of Fe1–Fe2 at 3.43 Å, −12.4; Co opposed to Fe (none of Co–Co at 2.90 Å, all of Co–Fe1 at 2.94 Å and none of Fe1–Fe2 at 3.43 Å), 0. With each relaxed and with the full k-points, this state lies 86 meV per Co or Fe atom below parallel spins. The list leaves out further states, from −188 up.", "In the relaxed state with parallel spins, an ion's moment is under half of its size here, so that difference isn't a coupling of the spins, and isn't counted as one.", "Band gap (PBE+D3): none, so it is a metal. The density of states at the Fermi level, averaged over about 0.1 eV, is 0.37 per eV per atom. Its spin polarisation is 96%, in favour of the minority spin. It is on the verge of being a half-metal, and isn't counted as one: the majority spin has a gap of 0.68 eV, with the Fermi level within 0.05 eV of its lower edge."], "on_the_method": {"caveats": ["D3's coefficients for Fe aren't steady in this crystal. As its lengths go from 85% to 102%, their change moves D3's energy by 56 meV per atom, by the program s-dftd3. In our tests of HSE06+D3, crystals in which it moved by over 8 meV per atom typically came out 2% larger in volume than in r²SCAN+rVV10, and others 3% smaller. So this cell and its energy may be false.", "D3's coefficients change steeply with this crystal's size, which may have given it a false cell, energy, modulus or magnetic order."]}}, "run_times": {"this_calculation": ["The learned potential PET-OMat, first guess at the structure, which DFT may not use (14 atoms): 10 s on 4 vCPUs (Intel Xeon).", "PBE+D3 single point, 21 runs: from 5 s (14 atoms, 5×5×5 k-mesh, light settings) to 42 s (14 atoms, 5×5×5 k-mesh, spin-polarised, light settings) on 4 vCPUs, summing to 5.5 min.", "PBE+D3 single point, 5 runs (14 atoms, spin-polarised): from 9 s (576 k-points) to 17 s (9×9×9 k-mesh) on 16 vCPUs, summing to 59 s.", "PBE+D3 relaxation, 6 runs (14 atoms, spin-polarised): from 9 s (300 k-points, 8 steps) to 26 s (300 k-points, 7 steps) on 16 vCPUs, summing to 1.7 min.", "PBE+D3 single point (14 atoms, 5×5×5 k-mesh, spin-polarised, light settings): 2.0 min on 16 vCPUs (AMD EPYC).", "PBE+D3 single point, 5 runs (14 atoms, spin-polarised): from 18 s (5×5×5 k-mesh, light settings) to 4.1 min (128 k-points, light settings) on 4 vCPUs, summing to 12 min.", "PBE+D3 single point with band energies, 2 runs (14 atoms, 576 k-points, spin-polarised): 14 s (bands at 4 k-points) and 42 s (bands at 244 k-points) on 16 vCPUs (AMD EPYC).", "s-dftd3, D3 dispersion energies at several volumes (14 atoms): 1 s on 4 vCPUs (Intel Xeon).", "Together these used 2.7 vCPU-hours."]}}